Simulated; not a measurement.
{"formula": "FeP4", "space_group": "P2_1/c", "property": "a calculation that gave no result", "of": "the gap in a hybrid that is tuned to an exact condition in this crystal", "method": {"name": "an optimally tuned hybrid, starting from the crystal as relaxed in r²SCAN", "program": "Our DFT code; Quantum ESPRESSO 7.5 and the patched development version 8.0dev_s227 for the tuning; Wannier90 4.0.3", "in_general": "It is a PBE-based variant of Wing et al.'s hybrid (arXiv:2012.03278). Exact exchange has a share 1/ε∞ at long range. At short range it is tuned until removing an electron from a valence Wannier function costs its level's depth. Elements beyond Ni bring spin–orbit coupling. On 16 simple solids' measured cells, ours missed measured gaps by 0.13 eV on average, 0.4 at worst, allowing for omitted zero-point motion. Quantum ESPRESSO gives the energies, Wannier90 the function, pydefect the images' term and our DFT code the bands. Our own scripts find the share and the function's level and spread, and take spin–orbit coupling and off-mesh edges from a simpler hybrid."}, "notes": ["Its times may leave out other runs that it had begun."], "structure": {"cell": {"a": 4.615, "b": 13.641, "c": 6.997, "beta": 101.57}, "sites": [["Fe", "2a", 0, 0, 0], ["Fe", "4e", 0.1426, 0.1695, 0.3812], ["P", "4e", 0.0725, 0.7249, 0.8644], ["P", "4e", 0.1961, 0.5535, 0.2506], ["P", "4e", 0.2636, 0.6129, 0.6953], ["P", "4e", 0.3455, 0.1072, 0.1465], ["P", "4e", 0.3686, 0.056, 0.5706], ["P", "4e", 0.4927, 0.2195, 0.9686]], "relaxed_in": "r²SCAN", "starting_structure": "a calculated one from the Materials Project"}, "notes_on_the_results": {"notes": ["The electrons did not reach self-consistency in the tuning's supercell."]}, "run_times": {"this_calculation": ["Our DFT code, r²SCAN DFPT permittivity and Born charges with their ground state (30 atoms, 56 k-points, further k-points of its own for the field's response): 98 s on 16 vCPUs (AMD EPYC)."]}}